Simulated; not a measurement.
{"material": "amorphous Al₃₈Hf₃₇Zr₂₅ oxynitride with 42% N", "family": "amorphous high-κ oxides", "design": {"base": "Al", "second": "Hf", "second_percent": 37, "third": "Zr", "third_percent": 25, "fourth": null, "fourth_percent": 0, "nitrogen": 42}, "nominal_atomic_percent": {"Al": 15.23, "Hf": 14.82, "N": 25.17, "O": 34.76, "Zr": 10.02}, "method": "The learned potential PET-MAD-S 1.6 cooled 6 melts of about 101 atoms (starting temperature 4200 to 4500 K) at 93 to 99 K/ps, with its pressure corrected to DFT's, to 45% of their starting temperature, and then to 300 K in a few ps. r²SCAN+rVV10 then relaxed each glass's atoms and volume at 0 K. Springs kept the hot anions from pairing. So fast a quench leaves more disorder than a real glass has, and the composition may really crystallise or unmix. VASP then calculated the cells in r²SCAN+rVV10 at one k-point, without spin. A cell counts as relaxed if no force is over 0.15 eV/Å. A learned potential proposes how the ions follow a strain or a field, and directions in which it slides are pinned. That can leave one cell's modulus a fifth too high. The moduli are Voigt's averages, an upper bound. Neighbours are counted within 1.32 times the cation's usual distance to its three nearest anions, and their means are over the cations. The mean bond length averages each kind of bond's median. The formation energy is from the elements' crystals and molecules, whose runs had their own cutoff and k-meshes, with no correction. The electrons' responses are plain r²SCAN's. The spectrum is of independent electrons on a finer mesh, with the empty bands raised by HSE06's shift. Tauc's line is fitted where α is 30,000 to 200,000 per cm, and no gap is given where it ends well below the cells' lowest transitions. The index is at 633 nm, from ε∞ in a finite field, with that spectrum's dispersion.", "check_against_measurements": {"summary": "Against measurements on dense films and bulk glasses of oxides and oxynitrides, this method's mean error, and its root-mean-square error in a change, were: density 1% low and 5% (45 cases); Young's modulus 18% low and 21% (29 cases); index 1% high and 3% (34 cases); dielectric constant κ 3% low and 37% (76 cases); Tauc gap 13% low and 23% (31 cases, and 1 with no value). Over amorphous materials of all sorts, they were 1% high and 2% for 50 bond lengths, and 1% high and 13% for 53 coordination numbers. No formation energy or thermal conductivity was compared.", "properties": {"density": {"bar": "met", "least_change_taken_as_resolved": "12%"}, "Young's modulus": {"bar": "missed, with an error in a change of 21% (23% among films), against a bar of 11% and 64% for predicting no change", "least_change_taken_as_resolved": "26%"}, "refractive index": {"bar": "missed, with an error in a change of 4.1% among films, against a bar of 3.5% and 19% for predicting no change", "least_change_taken_as_resolved": "7%"}, "dielectric constant κ": {"bar": "missed, with an error in a change of 37% (45% among films), against a bar of 15% and 90% for predicting no change", "least_change_taken_as_resolved": "57%"}, "Tauc gap": {"bar": "missed, with an error in a change of 23%, against a bar of 9% and 39% for predicting no change", "least_change_taken_as_resolved": "26%"}, "mean bond length": {"bar": "missed, with an error in a change of 2.7% among films, against a bar of 2% and 22% for predicting no change", "least_change_taken_as_resolved": "4%"}, "mean coordination number": {"bar": "missed, with an error in a change of 13% (15% among films), against a bar of 10% and 69% for predicting no change", "least_change_taken_as_resolved": "17%"}}}, "density_g_per_cm3": {"mean": 6.654, "standard_error": 0.034, "cells": 6}, "youngs_modulus_gpa": {"mean": 160.695, "standard_error": 3.1, "cells": 6}, "refractive_index": {"mean": 2.279, "standard_error": 0.009, "cells": 4}, "static_dielectric_constant": {"mean": 19.313, "standard_error": 1.199, "cells": 4}, "tauc_gap_ev": {"mean": 3.43, "standard_error": 0.071, "cells": 4}, "mean_coordination": {"mean": 5.38, "standard_error": 0.035, "cells": 6}, "mean_bond_length_angstrom": {"mean": 2.057, "standard_error": 0.003, "cells": 6}, "formation_energy_ev_per_atom": {"mean": -2.646, "standard_error": 0.007, "cells": 6}, "reuss_lower_bound_on_youngs_modulus_gpa": 139.628, "neighbours": {"Al": {"N": {"number": 1.826, "median_distance_angstrom": 1.879}, "O": {"number": 2.5, "median_distance_angstrom": 1.816}}, "Hf": {"N": {"number": 2.944, "median_distance_angstrom": 2.144}, "O": {"number": 3.044, "median_distance_angstrom": 2.131}}, "N": {"Al": {"number": 1.105, "median_distance_angstrom": 1.879}, "Hf": {"number": 1.743, "median_distance_angstrom": 2.144}, "Zr": {"number": 1.072, "median_distance_angstrom": 2.163}}, "O": {"Al": {"number": 1.095, "median_distance_angstrom": 1.816}, "Hf": {"number": 1.305, "median_distance_angstrom": 2.131}, "Zr": {"number": 0.962, "median_distance_angstrom": 2.177}}, "Zr": {"N": {"number": 2.717, "median_distance_angstrom": 2.163}, "O": {"number": 3.367, "median_distance_angstrom": 2.177}}}, "spectrum": {"note": "Near and below the gap it includes the defect states that so fast a quench leaves.", "photon_energy_ev": [2.4, 2.9, 3.4, 3.9, 4.4, 4.9, 5.4, 5.9, 6.4], "epsilon_2": [0.0, 0.0, 0.051, 0.374, 1.105, 2.118, 3.137, 4.257, 4.831]}, "notes_on_the_results": {"remarks": ["HSE06's highest filled and lowest empty levels at Γ, which may be a defect's, lie 3.29, 3.46, 3.61, 3.31 eV apart in the cells. It puts the six levels on each side of the gap 0.85 eV further apart, on average, than r²SCAN does.", "Tauc's line is fitted to the cells' mean r²SCAN spectrum of independent electrons, raised by that much, where α is 30,000 to 200,000 cm⁻¹. α first reaches 10,000 cm⁻¹ at 3.70 eV and 100,000 cm⁻¹ at 4.45 eV.", "The cells' own indices are 2.256, 2.293, 2.290, 2.277, and those cells' mean density is 6.621 g/cm³."]}, "run_times": ["melt and quench on the learned potential PET-MAD-S 1.6 (with VASP's single points, to correct its pressure), 6 runs (100 to 102 atoms): 5,613 to 7,305 s each on 4 vCPUs (AMD EPYC).", "r²SCAN+rVV10 relaxation in VASP, 6 runs (100 to 102 atoms): 314 to 542 s each on 16 vCPUs (AMD EPYC, Intel Xeon).", "r²SCAN response to a field in VASP, 4 runs (100 to 102 atoms): 1,353 to 2,212 s each on 16 vCPUs (AMD EPYC).", "r²SCAN+rVV10 force constants in VASP, 4 runs (100 to 102 atoms): 500 to 868 s each on 16 vCPUs (AMD EPYC, Intel Xeon).", "r²SCAN+rVV10 elastic constants in VASP, 6 runs (100 to 102 atoms): 682 to 1,962 s each on 16 vCPUs (AMD EPYC, Intel Xeon).", "HSE06 levels in VASP, 4 runs (100 to 102 atoms): 152 to 227 s each on 16 vCPUs (AMD EPYC).", "r²SCAN optical spectrum in VASP, 4 runs (100 to 102 atoms): 497 to 1,060 s each on 16 vCPUs (AMD EPYC, Intel Xeon)."]}